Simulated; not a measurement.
{"formula": "Sn8Sb4Te3", "space_group": "C2/m", "property": "orbital make-up of the electronic states", "method": {"name": "r²SCAN+rVV10, with Löwdin's projections of the states", "program": "our DFT code", "known_error": "In our tests on 61 crystals, our DFT code and VASP agreed within 0.05 eV on a centre and 1 point on a share nine times in ten, but another choice of orbitals often changes a share by 10 to 60% of itself, and typically moves a centre by 0.1 eV, or by 0.3 for an early metal's d and 0.7 for a metal's p."}, "notes": ["Our DFT code projects the states on free atoms' orbitals, made orthogonal by Löwdin's method, and our own script averages over energy, so counts and shares are approximate.", "A shell's centre is the mean energy of the middle 80% of its filled states, over all its element's atoms, and its marks are the means around their 10% and 90% points. Its count includes its share of the bonds, so a formally empty shell has one too.", "Energies are from the Fermi level, and states are counted down to −17 eV. A shell may have gaps between its marks, so its centre is a mean and needn't be a level. Weight in a distant band can pull a mark far out, and the centre too.", "Densities of states are of both spins, and are converged to about 5%, except beside narrow peaks and in dips. Those at the Fermi level are averaged over about 0.1 eV, so beside a steep edge they take in its tail.", "The rest of the states lies in shells that aren't named, such as most elements' outer s, or in no orbital, as between the atoms.", "These states are calculated without spin–orbit coupling, which would split Sb 5p, Sn 5p and Te 5p."], "structure": {"cell": {"a": 12.321, "b": 12.291, "c": 8.714, "beta": 134.58}, "sites": [["Sn", "4g", 0, 0.2454, 0], ["Sn", "4h", 0, 0.2494, 0.5], ["Sn", "4i", 0.2449, 0, 0.4924], ["Sn", "4i", 0.2519, 0, 0.0115], ["Sb", "2a", 0, 0, 0], ["Sb", "2d", 0, 0.5, 0.5], ["Sb", "4e", 0.25, 0.25, 0], ["Te", "2b", 0, 0.5, 0], ["Te", "4f", 0.25, 0.25, 0.5]], "relaxed_in": "r²SCAN+rVV10", "starting_structure": "a calculated one from the Alexandria database"}, "values": {"filled_shells": {"Sn 5s": {"electrons_per_atom": 1.8, "centre_eV": -6.62, "lower_mark_eV": -10.0, "upper_mark_eV": -1.6}, "Sn 5p": {"electrons_per_atom": 2.2, "centre_eV": -3.45, "lower_mark_eV": null, "upper_mark_eV": -0.8}, "Sb 5s": {"electrons_per_atom": 1.6, "centre_eV": -9.33, "lower_mark_eV": -10.9, "upper_mark_eV": -4.7}, "Sb 5p": {"electrons_per_atom": 3.4, "centre_eV": -3.03, "lower_mark_eV": -7.4, "upper_mark_eV": -0.8}, "Te 5s": {"electrons_per_atom": 1.8, "centre_eV": -11.72, "lower_mark_eV": -12.6, "upper_mark_eV": -6.7}, "Te 5p": {"electrons_per_atom": 4.2, "centre_eV": -3.35, "lower_mark_eV": -7.0, "upper_mark_eV": -1.1}}, "states_at_the_fermi_level_per_eV_per_atom": 0.46, "mean_states_per_eV_per_atom_in_ranges_from_the_fermi_level": {"−1.5 to 0 eV": 0.47, "−0.3 to 0 eV": 0.37, "0 to 0.3 eV": 0.42, "0 to 1.5 eV": 0.48}, "shares_at_the_fermi_level_percent": {"Sn 5p": 38, "Sb 5p": 28, "Sn 5s": 16, "Te 5p": 11, "Sb 5s": 3, "Te 5s": 1, "the rest": 3}, "states_at_the_fermi_level_per_eV_per_atom_of_its_element": {"Sn 5s": 0.14, "Sn 5p": 0.32, "Sb 5s": 0.047, "Sb 5p": 0.48, "Te 5s": 0.022, "Te 5p": 0.26}}, "ground_state": {"method": "r²SCAN+rVV10", "program": "our DFT code", "energy_above_hull_meV_per_atom": 95, "magnetic_order": "none"}, "notes_on_the_results": {"notes": ["Part of Sn 5p lies far down, among the s bands, which pull its lower mark down to −9.9 eV, so that isn't given as a value.", "Within 1.5 eV of the Fermi level the density of states, per eV and atom and averaged over about 0.1 eV, is highest (0.88) at +1.15 eV. Within 1.5 eV of the Fermi level it is lowest (0.17) at +0.75 eV."]}, "run_times": {"this_property": ["Our DFT code, r²SCAN+rVV10 single point with density of states (15 atoms, 150 k-points, 891-point k-mesh for the density of states): 2.1 min on 16 vCPUs (Intel Xeon)."]}}